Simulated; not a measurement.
{"step": "CH2CC* → CH2* + C2*", "face": "C49-TiSi₂(021)", "about": "Part of a network of reactions for the thermal atomic layer deposition of TiSi2 on itself. The slab was cut from the crystal at rev-vdW-DF2's lattice (a = 3.537, b = 13.585, c = 3.572 Å), and is 8.6 Å thick, with its lowest 56% of atoms held and Si outermost. In rev-vdW-DF2 it had the lowest surface energy, by only 0.1%, of 34 endings of 9 low-index faces that aren't polar, each in its smallest cell, at chemical potentials midway between those of the film's equilibria with its two neighbouring solids. In rev-vdW-DF2's tests of this slab with Cl, CO and an adatom, a finer k-mesh than the energies' moved an energy of adsorption by up to 0.010 eV (0.7%), a wider cell (where the site was the same) by 0.01 eV (0.8%), and more held layers by 0.04 eV (3.3%), where the percentages are of those energies' mean size. By rev-vdW-DF2's static energies this ending would take up more Si even at the film's Si-poor limit, so a lone fragment here binds to a face that would probably be partly covered. The solid TiSi2 of a cycle's reactions is the usual form, against which this one's static energy is -0.015 eV an atom in rev-vdW-DF2. The film is taken to be this form of the crystal, though it may grow in another, or be amorphous.", "method": "Plane-wave PAW DFT in our DFT code. rev-vdW-DF2 made the structures and vibrations, from starts that learned potentials proposed, and r²SCAN+rVV10, optB88-vdW and RPBE are single points on those structures. optB88-vdW is close kin to rev-vdW-DF2, so their agreement shows little, and RPBE has no dispersion, so it binds large fragments too weakly. A star marks what is adsorbed. Each fragment is alone in its cell on a clean face, where a film that grows is crowded and rough. Energies are electronic, with no zero-point energy unless they say so. The slab is Ti30Si60, with its lowest 50 atoms held, in a cell of 1.36 nm² by 25 Å, with a dipole correction. Its k-mesh is 2×2 shifted for structures and 3×3 for energies, which are extrapolated from a Gaussian smearing of 0.2 eV. Each energy had a search for lower electronic states. rev-vdW-DF2's also tested for a magnet, and the other methods have spin only where it found one. Wavenumbers are with the slab held still, so by the reduced mass the stretch of a bond to one of its atoms is too low, by up to about half where that atom is much the lighter. Reactants and products are each at their lowest found, and apart, from runs that aren't among those timed here. Atoms count as bonded within 1.22 times the sum of their covalent radii plus 0.1 Å, and hollows of different stacking aren't told apart.", "search": "The learned potential PET-MAD began 18 scans and 40 guesses with the bonds half made, and refined the lowest, which it also tried at 24 other places. Another learned potential climbed from 32 copies of the lowest tops. DFT tried 2 of the lowest paths, and a lower one may exist. Moves between sites and conformers are taken to be faster than the step. One calculator jumped between all these structures, which is the likely cause of any warning on its trajectory's energy.", "known_errors": ["Against 15 barriers of small molecules on Ru, Rh, Ir and NiAl, derived from measurements (three are those of functionals that match molecular beams, one of them RPBE), the mean absolute error was 0.41 eV (46% of the mean size) in rev-vdW-DF2, 0.50 (55%) in r²SCAN+rVV10, 0.35 (39%) in optB88-vdW and 0.16 (18%) in RPBE. On average rev-vdW-DF2 put the 7 from the gas 0.56 eV (77%) too low, the 5 splittings on the surface 0.29 eV (31%) too low and the 3 recombinations 0.28 eV (22%) too high. In rev-vdW-DF2, 29 differences between them of over 0.2 eV (0.87 on average) were 58% off, and 86% had the right sign. So rev-vdW-DF2 missed our pass mark (0.2 eV and 25%, with differences under 50% off and 85% right in sign). RPBE met it. Trends between faces are barely tested. No measured case had a halogen, a precursor or a large ligand, or was on Mo or a silicide.", "A random 162 steps were searched again on PET-MAD alone, about three times as hard and from another seed. In rev-vdW-DF2 its top was over 0.1 eV lower (about 14% of a typical barrier) in 24, and that much higher in 11. Only 10 of the lower ones were converged saddles that lead to the products, and those were at most 0.5 eV lower.", "As a test of the program alone, VASP made r²SCAN+rVV10 single points on the same structures for 1099 steps of smaller fragments without spin. Its barriers differed from our DFT code's by a mean 0.004 eV (0.6% of their mean size), and by at most 0.03."], "outcome": "The top is a saddle that was converged on DFT's forces, with a negative curvature along its mode. DFT relaxations from its two sides gave the structures before and after it. Those could stop at 0.05 eV/Å, so either may be a shelf and no true minimum.", "top_above_the_reactants_eV": {"rev-vdW-DF2": 1.14, "r²SCAN+rVV10": 1.27, "optB88-vdW": 1.18, "RPBE": 1.33, "range": "0.19 eV, 15% of their mean size (0.13 eV without RPBE)"}, "reaction_energy_eV": {"rev-vdW-DF2": 0.29, "r²SCAN+rVV10": 0.26, "optB88-vdW": 0.32, "RPBE": 0.26, "range": "0.06 eV, 21% of their mean size (0.06 eV without RPBE)", "signs": "agree"}, "rates": {"about": "By transition-state theory, at kT/h over the highest in free energy of the top and the two sides, with no tunnelling, diffusion or count of equivalent paths. Where two fragments meet, a constant is per site, and is to be multiplied by both coverages. The adsorbate's atoms vibrate harmonically on a rigid slab, with imaginary modes and those under 50 cm⁻¹ raised to that, which understates the entropy of what is loosely bound.", "°C": [200, 300, 400], "forward": {"rev-vdW-DF2_zero_point_change_to_the_top_eV": -0.09, "rev-vdW-DF2_prefactor_over_the_top_at_300_°C_per_s": "2.4e+12", "log10_rate_constant_per_s": {"rev-vdW-DF2": [1.1, 3.1, 4.5], "r²SCAN+rVV10": [-0.3, 2.0, 3.5], "optB88-vdW": [0.7, 2.8, 4.2], "RPBE": [-0.9, 1.4, 3.1], "range": [2.0, 1.7, 1.4], "range_without_RPBE": [1.4, 1.1, 1.0]}}, "backward": {"rev-vdW-DF2_zero_point_change_to_the_top_eV": -0.02, "rev-vdW-DF2_prefactor_over_the_top_at_300_°C_per_s": "6.7e+12", "log10_rate_constant_per_s": {"rev-vdW-DF2": [4.0, 5.6, 6.7], "r²SCAN+rVV10": [2.2, 4.1, 5.4], "optB88-vdW": [3.9, 5.5, 6.6], "RPBE": [1.7, 3.6, 5.0], "range": [2.3, 2.0, 1.7], "range_without_RPBE": [1.8, 1.5, 1.3]}}}, "in_rev-vdW-DF2": {"apart": {"CH2CC*": "C to 1 Si and 2 Ti; C to 1 Ti; C to 1 Si", "CH2*": "C to 1 Si and 1 Ti", "C2*": "C to 2 Si and 1 Ti (×2)"}, "along_the_path": {"before": {"eV_against_the_top_on_the_structures_mesh": -1.06, "parting_C2–C3_Å": 1.41, "bonded": "C to 1 Si and 2 Ti; C to 1 Si and 1 Ti; C to 1 Ti"}, "top": {"eV_against_the_top_on_the_structures_mesh": 0.0, "parting_C2–C3_Å": 2.21, "bonded": "C to 1 Si and 2 Ti; C to 1 Si and 1 Ti (×2)"}, "after": {"eV_against_the_top_on_the_structures_mesh": -0.31, "parting_C2–C3_Å": 3.17, "bonded": "C to 1 Si and 2 Ti (×2); C to 1 Si and 1 Ti; H to 1 Ti"}}, "at_the_top": {"bonds_to_the_slab_Å": {"C1–Si(s)": [1.85], "C1–Ti(s)": [2.27, 2.32], "C2–Si(s)": [1.88], "C2–Ti(s)": [2.1], "C3–Si(s)": [1.87], "C3–Ti(s)": [2.36]}, "own_bonds_Å": {"C1–C2": 1.35, "C3–H4": 1.1, "C3–H5": 1.12}, "bader_charge_e": -2.91, "bader_charges_e": {"C1": -1.1, "C2": -0.88, "C3": -1.01, "H4": 0.07, "H5": 0.01}, "work_function_eV": {"clean": 4.95, "with_it": 4.77}, "d_band_centre_of_the_bonded_atoms_when_clean_eV": 1.01, "largest_move_of_a_slab_atom_Å": 0.23, "wavenumbers_cm-1": "295i 228 317 377 460 484 542 565 609 750 849 1333 1349 2723 2965", "structure_Å": "C1 0.00 0.00 0.44; C2 -1.34 -0.07 0.55; C3 -2.10 2.00 0.73; H4 -1.80 1.89 1.78; H5 -3.21 1.89 0.72; Ti(s) 1.37 -1.23 -0.97; Ti(s) -1.14 1.06 -1.21; Si(s) 1.26 1.32 0.14; Si(s) -2.77 -0.96 -0.29; Si(s) -1.19 3.48 0.03"}}, "run_times": ["a search for a fragment's poses with the learned potential PET-MAD (95 atoms): 621 s on 16 vCPUs (Intel Xeon).", "a search for a step's saddles with the learned potential PET-MAD (95 atoms): 765 s on 16 vCPUs (AMD EPYC).", "rev-vdW-DF2 search for a saddle and its ends in our DFT code, with the learned potential PET-MAD choosing the steps (95 atoms): 2,026 s on 16 vCPUs (Intel Xeon).", "rev-vdW-DF2 relaxation of a slab in our DFT code (90 atoms): 52 s on 16 vCPUs (Intel Xeon).", "rev-vdW-DF2 single point on a slab in our DFT code, with a search for lower electronic states, 3 runs (90 to 95 atoms): 31 to 283 s each on 16 vCPUs (AMD EPYC, Intel Xeon).", "r²SCAN+rVV10 single point on a slab in our DFT code, with a search for lower electronic states, 2 runs (90 to 95 atoms): 119 to 217 s each on 16 vCPUs (AMD EPYC).", "optB88-vdW single point on a slab in our DFT code, with a search for lower electronic states, 2 runs (90 to 95 atoms): 33 to 100 s each on 16 vCPUs (AMD EPYC, Intel Xeon).", "RPBE single point on a slab in our DFT code, with a search for lower electronic states, 2 runs (90 to 95 atoms): 44 to 104 s each on 16 vCPUs (AMD EPYC, Intel Xeon).", "searches for saddles and their ends with a learned potential, and not DFT (95 atoms): 32 s on one shared H100.", "rev-vdW-DF2 force constants of an adsorbate by finite differences in our DFT code (95 atoms): 1,490 s on 16 vCPUs (Intel Xeon)."]}